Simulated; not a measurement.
{"formula": "Ga2CrS4", "space_group": "P-1", "property": "band gap", "method": {"name": "HSE06, without phonons or spin–orbit coupling", "program": "dft", "known_error": "In our tests on 44 magnetic insulators of 3d metals, HSE06 missed the measured gap, mostly an edge of absorption, by 0.7 eV on average, and was usually too wide."}, "notes": ["Whether the gap is direct is judged in the zone of the magnetic cell, which is twice as large as the crystal's primitive cell and folds its bands.", "HSE06 can open a false gap in a magnetic chalcogenide, pnictide or intermetallic compound of V, Cr, Fe, Co or Ni that is really a metal, or make a real gap far too wide: in one of our tests three times the measured one.", "The remaining notes are on the crystal's structure and ground state.", "The crystal's structure is within 0.1 Å of space group C2/m.", "r²SCAN+rVV10 can choose the wrong magnetic order, or give one to a crystal that really has none."], "caution": "The crystal's structure or ground state is in some doubt; see the notes after the results.", "values": {"band_gap_eV": 0.88, "gap_type": "indirect, but nearly direct", "least_direct_gap_eV": 0.9}, "structure": {"cell": {"a": 3.61, "b": 3.656, "c": 12.233, "alpha": 93.98, "beta": 90.05, "gamma": 119.01}, "sites": [["Ga", "2i", 0.3655, 0.73, 0.7122], ["Cr", "1a", 0, 0, 0], ["S", "2i", 0.3135, 0.6326, 0.3703], ["S", "2i", 0.3378, 0.6689, 0.8912]], "relaxed_in": "r²SCAN+rVV10", "starting_structure": "a calculated one from the Materials Project"}, "ground_state": {"method": "r²SCAN+rVV10", "program": "dft", "energy_above_hull_meV_per_atom": 62, "band_gap_eV": 0.15, "magnetic_order": "antiferromagnetic", "kind_of_order_is_decided_in_this_method": false}, "notes_on_the_results": {"notes": ["The remaining notes are on the crystal's structure and ground state.", "The crystal's relaxation began in space group P-3m1 with 7 atoms in the primitive cell, and didn't keep that symmetry.", "Learned potentials relaxed some other structures of this formula and put them higher, and DFT didn't calculate them, so one may still be lower.", "The magnetic order is undecided, since the states that were compared may fill their orbitals differently.", "Calculated moments can open a gap as narrow as this crystal's in one that is really a metal, as r²SCAN's do in TaSe₂, though a real gap may also be wider."]}, "run_times": {"this_property": ["HSE06 single point with band energies, 3 runs (14 atoms, 30 k-points, spin-polarised): from 4.2 min (bands at 6 k-points) to 5.5 min (bands at 7 k-points) on 16 vCPUs, summing to 14 min.", "PBEsol+U single point, 2 runs (14 atoms, 8 k-points, spin-polarised): 6 to 7 s each on 4 vCPUs (AMD EPYC).", "PBEsol+U search for the lowest filling of the orbitals (14 atoms, 8 k-points, spin-polarised, light settings): 10 s on 4 vCPUs (AMD EPYC).", "Together these used 3.8 vCPU-hours."]}}